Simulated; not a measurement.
{"title": "Next cycle's ligand exchange, on α-cristobalite SiO₂(101) with 4.9 single silanols per nm²: first SnCl₄ binds at O–H and loses Cl as HCl; then H₂O replaces the grafted group's Cl with OH, releasing HCl (three times); and in this step ZnEt₂ binds at the grafted group's O–H and loses Et as C₂H₆", "sort": "next cycle's ligand exchange", "process": "Steps of this sort occur in a precursor's half-cycle of atomic layer deposition. These molecules and this surface are one of many combinations that were calculated for comparison, and need not be a working process.", "equation": "Sn–O–H* + ZnEt₂ → Sn–O–ZnEt* + C₂H₆", "notation": "A star marks what is bound to the surface. The atoms before a grafted atom count the surface's hydrogens that its ligands have taken, and it may be bonded to more. Et is ethyl.", "surface": "α-cristobalite SiO₂(101) with 4.9 single silanols per nm², carrying the product of O–H* + SnCl₄ → O–SnCl₃* + HCl, and then of O–SnCl₃* + H₂O → O–SnCl₂(OH)* + HCl, and then of O–SnCl₂(OH)* + H₂O → O–SnCl(OH)₂* + HCl, and then of O–SnCl(OH)₂* + H₂O → O–Sn(OH)₃* + HCl. Its Sn atom is bonded to one O and one OH of the face's own", "molecules": ["SnCl₄, tin tetrachloride", "H₂O, water", "ZnEt₂, diethylzinc (DEZ)", "C₂H₆, ethane"], "series": [{"series": "on α-cristobalite SiO₂(101) with 4.9 single silanols per nm², at a grafted M–OH: ZnEt₂ binds at O–H and loses Et as C₂H₆", "what_changes": "the hydroxide or amide that is grafted beneath", "here": "Sn(OH)₃"}], "method": {"slab": "The slab was cut from the bulk crystal, with two sheets of tetrahedra. Its lowest layers are held at the bulk's places, and their cut bonds are capped with H. Its top was annealed with the learned potential PET-MAD-S 1.6, and r²SCAN+rVV10 then chose among several forms. The cell has r²SCAN+rVV10's own lattice constants. For this record DFT relaxed all but the 40 held atoms of the slab's 118 (SnSi₃₂H₁₈O₆₇), in a periodic cell of 12.86 by 12.86 Å at 99° (1.63 nm²) that is 27.5 Å high. Any DFT that went into making the slab beforehand, as for its lattice constants, was done in our DFT code, another plane-wave PAW code.", "dft": "Plane-wave PAW DFT in VASP 6.6.1, with a cutoff of 500 eV, the Γ point alone, Gaussian smearing of 0.01 eV and a dipole correction. Each gas is one molecule in a box, at the same cutoff. The PAW datasets are VASP's C_GW_new, H_GW, O_GW_new, Si, Sn_d and Zn_GW, whose projectors are applied in real space on slabs. Structures were converged on r²SCAN+rVV10's own forces, to 0.03 eV/Å unless a doubt says otherwise, by our optimiser, in which a learned potential only chooses the next point. Each energy is then a single point from a fresh start, with its total moment held at a whole number. Where a closed shell on a slab had orbitals that polarise easily, or a narrow gap, a start with opposed moments was tried too, and a triplet if that won, if the gap was narrow or, in r²SCAN+rVV10, if one atom had filled and empty levels close together. A molecule with a small gap was tried at other total moments. Other methods began from r²SCAN+rVV10's moments, and on a slab kept an open shell's total. The lowest state is given, and that search can miss a lower one. The values in HSE06-D3(BJ), rev-vdW-DF2 and RPBE are such single points on r²SCAN+rVV10's structures, and not those methods' own minima or saddles. RPBE has no dispersion term, so can put a state that dispersion binds, as it does a large adsorbed molecule, far too high. Short launches in RPBE start each run, seed its spins, and print the charges of r²SCAN+rVV10's orbitals, which they then hold still. Their energies and forces, of which VASP can warn, aren't used.", "search": "Paths were searched with the potential PET-MAD (PET-MAD-S 1.6, learned from r²SCAN without spin), with D3(BJ) added. From 8 choices of reacting atoms it relaxed 214 poses with the bonds half made, tried to climb from 32 of them to saddles, and drove the bonds from 20 other starts, and found 46 paths, repeats included. The choices were of these sorts: at an OH bonded to one Sn, with that group's own hydrogen; at an OH bonded to one Sn, with the proton of a neighbour, an OH bonded to one Sn. A second learned potential made 192 further searches for saddles and relaxed 200 poses of the adsorbed gas. The path that is given began as the second potential's proposal. 10 of the lowest paths were then tried in DFT. The record gives one that runs downhill from the gas if there is one, and otherwise the lowest, preferring those without side reactions. Each saddle has a negative curvature in DFT, and was followed down on both sides. A lower path, or another reaction altogether, may exist. Any barrier between the gas and the path's start wasn't searched for in DFT.", "zero_point_terms": "They are harmonic, from the vibrations of 18 atoms at and around the reacting bonds, with all the others held. Each is for r²SCAN+rVV10's own states, and needn't suit a method whose value is between others. DFT's are from central differences of 0.03 Å, which soften the turning of an X–H, so that a free H₂'s or HF's reads up to about 200i cm⁻¹. "}, "known_errors": ["This sort of step missed our check against measurements. Against 4 measured apparent activation energies, of silanes with silica's OH and of water with Al–CH₃, with zero-point terms added, r²SCAN+rVV10 was off by 0.27 eV on average (31% of their mean size), and too low in 2. On the same structures the error was 0.26 eV (30%) in HSE06-D3(BJ), 0.28 eV (33%) in rev-vdW-DF2, 0.48 eV (56%) in RPBE. Of 5 differences over 0.3 eV between those cases, r²SCAN+rVV10 had the right sign in 3, and was off by 0.45 eV (55%) on average. One reference was measured in supercritical CO₂, and one is our slope through two measured rates. No barrier of a metal precursor, or on a nitride, was checked. As a rough test of energies, one molecule's ligand exchanges in r²SCAN+rVV10 released this share of a whole cycle's measured heat, which includes the film's condensation: 72% for Al₂O₃. These checks, and any counts of repeated searches, are from calculations in our DFT code, another code. On our DFT code's structures for 81 cases, VASP's barriers and energies differed from that code's by a mean 0.016 eV in r²SCAN+rVV10 (1.4% of their mean size), by 0.009 eV or less in HSE06-D3(BJ) and RPBE (under 1%), and by 0.031 eV in rev-vdW-DF2 (3%). In the 38 quickest of 64 cases that were repeated whole, r²SCAN+rVV10's values differed by a median 0.013 eV (1%). But three of those searches ended with another path or site, and had values up to fourfold, or 1.5 eV, apart.", "In 97 random steps of this kind, searched with one potential, a second search with twice the tries found a path more than 0.1 eV lower, or one with no barrier, in 16, where barriers averaged 0.9 eV. Three slower ones hadn't ended, and neither search can find a mechanism that wasn't among its routes.", "In our DFT code, a finer k-mesh moved barriers and reaction energies by under 0.01 eV on average (under 1%), and by 0.17 eV at most.", "Energies are electronic ones, extrapolated to no smearing, with no zero-point, thermal or entropy terms and no spin–orbit coupling. They hold for this slab and coverage, and the slab's size wasn't varied for this case."], "doubts": ["Some of these results are doubtful; see the notes after them."], "reacting_bonds": {"site_and_mechanism": "at an OH bonded to one Sn, with that group's own hydrogen", "bonds_to_form": ["H113–C128", "Zn119–O111"], "bonds_to_break": ["O111–H113", "Zn119–C128"]}, "outcome": "One saddle was found on the path.", "values": [{"quantity": "barrier", "definition": "The energy of the saddle less that of the adsorbed complex. The path itself starts 0.24 eV above the latter, and no barrier between those two was calculated.", "eV": {"r²SCAN+rVV10": 0.68, "HSE06-D3(BJ)": 0.8, "rev-vdW-DF2": 0.64, "RPBE": 0.32}, "agreement": "The slab's 3 methods with dispersion span 0.16 eV, or 24% of r²SCAN+rVV10's value.", "zero_point_term_to_add_eV": {"r²SCAN+rVV10": -0.12}}, {"quantity": "saddle's energy from the gas", "definition": "The energy of the saddle less that of the reactants apart. It's negative where the saddle lies below the gas's level.", "eV": {"r²SCAN+rVV10": -0.17, "HSE06-D3(BJ)": -0.03, "rev-vdW-DF2": -0.02, "RPBE": 0.81}, "agreement": "The slab's 3 methods with dispersion agree on the sign, and span 0.15 eV, or 88% of r²SCAN+rVV10's value. RPBE, without dispersion, has the opposite sign to r²SCAN+rVV10.", "zero_point_term_to_add_eV": {"r²SCAN+rVV10": -0.09}}, {"quantity": "reverse barrier", "definition": "The energy of the saddle less that of the path's end.", "eV": {"r²SCAN+rVV10": 1.6, "HSE06-D3(BJ)": 1.63, "rev-vdW-DF2": 1.57, "RPBE": 1.59}, "agreement": "The slab's 3 methods with dispersion span 0.06 eV, or 4% of r²SCAN+rVV10's value.", "zero_point_term_to_add_eV": {"r²SCAN+rVV10": -0.15}}, {"quantity": "largest rise", "definition": "Each method's own largest rise from one state to a later one, between the reactants and the products, among the states that it calculated. In r²SCAN+rVV10 it's from the adsorbed complex to the saddle.", "eV": {"r²SCAN+rVV10": 0.68, "HSE06-D3(BJ)": 0.8, "rev-vdW-DF2": 0.64, "RPBE": 0.81}, "agreement": "The slab's 3 methods with dispersion span 0.16 eV, or 24% of r²SCAN+rVV10's value.", "zero_point_term_to_add_eV": {"r²SCAN+rVV10": -0.12}}, {"quantity": "adsorption energy", "definition": "The energy of the adsorbed complex less that of the reactants apart. It's negative where the gas binds, before it reacts. Only places near the reacting sites were searched.", "eV": {"r²SCAN+rVV10": -0.85, "HSE06-D3(BJ)": -0.83, "rev-vdW-DF2": -0.66, "RPBE": 0.49}, "agreement": "The slab's 3 methods with dispersion agree on the sign, and span 0.19 eV, or 22% of r²SCAN+rVV10's value. RPBE, without dispersion, has the opposite sign to r²SCAN+rVV10.", "zero_point_term_to_add_eV": {"r²SCAN+rVV10": 0.03}}, {"quantity": "reaction energy", "definition": "The energy of the products apart less that of the reactants apart. It's negative where the step releases energy. The surface after was relaxed from this path's end, and may not be in its lowest form.", "eV": {"r²SCAN+rVV10": -1.47, "HSE06-D3(BJ)": -1.39, "rev-vdW-DF2": -1.34, "RPBE": -1.1}, "agreement": "The slab's 3 methods with dispersion agree on the sign, and span 0.13 eV, or 9% of r²SCAN+rVV10's value. RPBE, without dispersion, has the same sign as r²SCAN+rVV10.", "zero_point_term_to_add_eV": {"r²SCAN+rVV10": 0.02}}, {"quantity": "reaction energy to the lowest product found", "definition": "The same equation's energy, to the lowest product of a separate search over sites and conformers, which a learned potential proposed and DFT relaxed. No path to that product was calculated. This case's series take this value. Its route or site, before it relaxed: at an OH on Sn, with the proton of a neighbour, an OH bonded to one Si and one Sn, with the protons on and beside the graft free to move. In it O103 is bonded to Si81 and Sn110; O104 is bonded to H115 and Si82; O111 is bonded to H113, Zn119 and Sn110; H113 is bonded to O111; O114 is bonded to H116 and Sn110; H115 is bonded to O104; H116 is bonded to O114; O117 is bonded to H118, Zn119 and Sn110; H118 is bonded to O117; Zn119 is bonded to O111, C121 and O117.", "eV": {"r²SCAN+rVV10": -2.38, "HSE06-D3(BJ)": -2.28, "rev-vdW-DF2": -2.15, "RPBE": -1.77}, "agreement": "The slab's 3 methods with dispersion agree on the sign, and span 0.23 eV, or 10% of r²SCAN+rVV10's value. RPBE, without dispersion, has the same sign as r²SCAN+rVV10."}, {"quantity": "reaction energy before anything leaves", "definition": "The energy of the path's end less that of the reactants apart.", "eV": {"r²SCAN+rVV10": -1.77, "HSE06-D3(BJ)": -1.67, "rev-vdW-DF2": -1.59, "RPBE": -0.78}, "agreement": "The slab's 3 methods with dispersion agree on the sign, and span 0.18 eV, or 10% of r²SCAN+rVV10's value. RPBE, without dispersion, has the same sign as r²SCAN+rVV10.", "zero_point_term_to_add_eV": {"r²SCAN+rVV10": 0.06}}, {"quantity": "desorption energy of what leaves", "definition": "The energy of the products apart less that of the path's end. It includes the surface's relaxation afterwards, and no barrier to it was searched for.", "eV": {"r²SCAN+rVV10": 0.31, "HSE06-D3(BJ)": 0.28, "rev-vdW-DF2": 0.24, "RPBE": -0.32}, "agreement": "The slab's 3 methods with dispersion agree on the sign, and span 0.07 eV, or 23% of r²SCAN+rVV10's value. RPBE, without dispersion, has the opposite sign to r²SCAN+rVV10.", "zero_point_term_to_add_eV": {"r²SCAN+rVV10": -0.04}}], "rate_constants": {"about": "log₁₀ of rates in s⁻¹ over one saddle at one site, by harmonic transition-state theory. Each takes its method's energies, and r²SCAN+rVV10's quantum vibrations of the atoms that the zero-point terms cover, with those under 50 cm⁻¹ raised to that. The spread is that of the methods with dispersion. It isn't the whole error, since tunnelling, other paths, anharmonic motion and the other atoms' entropy are left out. None is given where a barrier is too low for the theory, or from a molecule that the method binds by under 3kT. They haven't been checked against measurements, and aren't rates of growth or etching.", "tables": [{"of": "From the gas over the saddle. It's for a free site and an ideal gas at 1 Torr, and holds while adsorbed molecules mostly desorb again. None is given where they would mostly fill the site.", "rates": [{"celsius": 100, "log10_per_second": {"r²SCAN+rVV10": 3.8, "HSE06-D3(BJ)": 1.9, "rev-vdW-DF2": 1.7, "RPBE": -9.5}, "spread_in_decades": 2.1}, {"celsius": 200, "log10_per_second": {"r²SCAN+rVV10": 3.2, "HSE06-D3(BJ)": 1.7, "rev-vdW-DF2": 1.5, "RPBE": -7.3}, "spread_in_decades": 1.7}, {"celsius": 300, "log10_per_second": {"r²SCAN+rVV10": 2.8, "HSE06-D3(BJ)": 1.6, "rev-vdW-DF2": 1.4, "RPBE": -5.9}, "spread_in_decades": 1.4}, {"celsius": 400, "log10_per_second": {"r²SCAN+rVV10": 2.6, "HSE06-D3(BJ)": 1.5, "rev-vdW-DF2": 1.4, "RPBE": -4.8}, "spread_in_decades": 1.2}]}, {"of": "From the adsorbed complex over the saddle. The molecule can desorb instead, so this doesn't rank gases by how readily they react.", "rates": [{"celsius": 100, "log10_per_second": {"r²SCAN+rVV10": 5.2, "HSE06-D3(BJ)": 3.6, "rev-vdW-DF2": 5.8, "RPBE": null}, "spread_in_decades": 2.2}, {"celsius": 200, "log10_per_second": {"r²SCAN+rVV10": 6.8, "HSE06-D3(BJ)": 5.6, "rev-vdW-DF2": 7.3, "RPBE": null}, "spread_in_decades": 1.7}, {"celsius": 300, "log10_per_second": {"r²SCAN+rVV10": 7.9, "HSE06-D3(BJ)": 6.9, "rev-vdW-DF2": 8.3, "RPBE": null}, "spread_in_decades": 1.4}, {"celsius": 400, "log10_per_second": {"r²SCAN+rVV10": 8.6, "HSE06-D3(BJ)": 7.8, "rev-vdW-DF2": 9.0, "RPBE": null}, "spread_in_decades": 1.2}]}, {"of": "Backwards from the path's end over the saddle. The molecule can desorb instead, so this doesn't rank gases by how readily they react.", "rates": [{"celsius": 100, "log10_per_second": {"r²SCAN+rVV10": -7.6, "HSE06-D3(BJ)": -8.0, "rev-vdW-DF2": -7.1, "RPBE": null}, "spread_in_decades": 0.9}, {"celsius": 200, "log10_per_second": {"r²SCAN+rVV10": -3.4, "HSE06-D3(BJ)": -3.8, "rev-vdW-DF2": -3.0, "RPBE": null}, "spread_in_decades": 0.8}, {"celsius": 300, "log10_per_second": {"r²SCAN+rVV10": -0.7, "HSE06-D3(BJ)": -1.0, "rev-vdW-DF2": -0.4, "RPBE": null}, "spread_in_decades": 0.6}, {"celsius": 400, "log10_per_second": {"r²SCAN+rVV10": 1.2, "HSE06-D3(BJ)": 1.0, "rev-vdW-DF2": 1.5, "RPBE": null}, "spread_in_decades": 0.5}]}]}, "notes": ["In the search for the lowest product the protons around the graft could move. So its bridging O usually keeps an H, with a neighbouring group having lost one instead, and the graft can gain a further bond to the surface. The equation shows neither.", "HSE06-D3(BJ)'s exact exchange is on VASP's coarser grid (PRECFOCK = Fast). "], "states": {"about": "All of these are r²SCAN+rVV10's, unless a key names another method. An atom's number is its place in the cell, and a bonded neighbour is any atom within about 1.3 times the sum of the covalent radii, which at a saddle can be a mere contact. Energies count from the surface before the step, with any arriving gas far away. An imaginary wavenumber is from DFT's curvature along a direction that the optimiser's model gave, so its size is roughly a lower limit. Stiff vibrations are the harmonic ones above 1300 cm⁻¹, of the atoms around the reacting bonds alone. A slab's gap and edges are those of the whole thin slab at its k-points, surface states and underside included, so they aren't the material's own. Where a molecule has no bound empty level, its LUMO is a state of its box. The dipole is the whole cell's, and is positive where its positive end is on top. Bader's charges are from VASP's smooth valence density, in basins that critic2 found, and in tests lay up to 0.23 e from those of our DFT code (about 6% of Si's, and 10% of H's). ", "in_order": [{"state": "the surface before the step", "is": "a minimum", "lengths_Å": {"O111–H113": 0.97}, "stiff_vibrations_per_cm": [3759], "bonded_neighbours_Å": {"O111": "H113 0.97, Sn110 1.99", "H113": "O111 0.97"}, "bader_charges_e": {"O111": -1.26, "H113": 0.65}, "gap_eV": {"r²SCAN+rVV10": 4.95, "HSE06-D3(BJ)": 6.18}, "band_edges_from_the_vacuum_eV": {"r²SCAN+rVV10": {"highest_filled": -7.86, "lowest_empty": -2.91}, "HSE06-D3(BJ)": {"highest_filled": -8.82, "lowest_empty": -2.64}}, "dipole_e_Å": 0.1}, {"state": "the arriving gas", "is": "a molecule of ZnC₄H₁₀", "lengths_Å": {"Zn119–C128": 1.93}, "bonded_neighbours_Å": {"Zn119": "C121 1.93, C128 1.93", "C128": "H133 1.10, H132 1.10, C127 1.53, Zn119 1.93"}, "bader_charges_e": {"Zn119": 0.74, "C128": -0.28}, "homo_lumo_gap_eV": {"r²SCAN+rVV10": 5.14, "HSE06-D3(BJ)": 5.56}}, {"state": "the adsorbed complex", "is": "a minimum off the path, the lowest that was found with the gas whole, which may lie at another site", "energy_eV": -0.85, "lengths_Å": {"Zn119–C128": 1.95, "Zn119–O117": 2.51, "Zn119–Sn110": 3.68}, "bonded_neighbours_Å": {"Sn110": "O98 1.94, O114 1.97, O111 1.98, O117 1.98, O103 2.40", "O117": "H118 0.97, Sn110 1.98", "Zn119": "C121 1.94, C128 1.95", "C128": "H133 1.10, H132 1.10, C127 1.54, Zn119 1.95"}, "bader_charges_e": {"Sn110": 2.49, "O117": -1.27, "Zn119": 0.82, "C128": -0.25, "sum over the atoms from the gas": 0.01}, "gap_eV": {"r²SCAN+rVV10": 2.38, "HSE06-D3(BJ)": 3.18}, "dipole_e_Å": 0.18}, {"state": "the path's start", "is": "a minimum", "energy_eV": -0.61, "lengths_Å": {"H113–C128": 2.26, "Zn119–O111": 3.5, "O111–H113": 0.97, "Zn119–C128": 1.97}, "other_bonds_since_the_reactants": "O117–Zn119 formed"}, {"state": "the saddle", "is": "a saddle", "energy_eV": -0.17, "lengths_Å": {"H113–C128": 1.42, "Zn119–O111": 2.63, "O111–H113": 1.26, "Zn119–C128": 2.1}, "angles_deg": {"O111–H113–C128": 171, "Zn119–C128–H113": 61, "H113–O111–Zn119": 42, "C128–Zn119–O111": 68}, "imaginary_wavenumber_per_cm": 1135, "bonded_neighbours_Å": {"O111": "H113 1.26, Sn110 1.94", "H113": "O111 1.26, Zn119 1.88", "Zn119": "H113 1.88, C121 1.94, C128 2.10, O117 2.12", "C128": "H132 1.10, H133 1.11, C127 1.53, Zn119 2.10"}, "bader_charges_e": {"O111": -1.21, "H113": 0.42, "Zn119": 0.93, "C128": -0.41}, "gap_eV": {"r²SCAN+rVV10": 3.34, "HSE06-D3(BJ)": 4.2}, "dipole_e_Å": 0.21, "other_bonds_since_the_reactants": "O117–Zn119 formed"}, {"state": "the path's end", "is": "a minimum", "energy_eV": -1.77, "lengths_Å": {"H113–C128": 1.1, "Zn119–O111": 1.88, "O111–H113": 2.81, "Zn119–C128": 3.06}, "bonded_neighbours_Å": {"O111": "Zn119 1.88, Sn110 1.96", "H113": "C128 1.10", "Zn119": "O111 1.88, O117 2.20, C121 1.92", "C128": "H132 1.09, H133 1.10, H113 1.10, C127 1.52"}, "bader_charges_e": {"O111": -1.22, "H113": -0.01, "Zn119": 0.99, "C128": -0.02}, "gap_eV": {"r²SCAN+rVV10": 3.65, "HSE06-D3(BJ)": 4.47}, "dipole_e_Å": 0.24, "other_bonds_since_the_reactants": "O117–Zn119 formed"}, {"state": "the surface after the step", "is": "a minimum", "lengths_Å": {"Zn119–O111": 1.87}, "bonded_neighbours_Å": {"O111": "Zn119 1.87, Sn110 1.95", "Zn119": "O111 1.87, O117 2.18, C121 1.92"}, "bader_charges_e": {"O111": -1.22, "Zn119": 0.98}, "gap_eV": {"r²SCAN+rVV10": 3.69, "HSE06-D3(BJ)": 4.5}, "band_edges_from_the_vacuum_eV": {"r²SCAN+rVV10": {"highest_filled": -6.42, "lowest_empty": -2.73}, "HSE06-D3(BJ)": {"highest_filled": -6.94, "lowest_empty": -2.45}}, "dipole_e_Å": 0.25, "other_bonds_since_the_reactants": "O117–Zn119 formed"}, {"state": "the leaving gas", "is": "a molecule of C₂H₆", "lengths_Å": {"H113–C128": 1.09}, "bonded_neighbours_Å": {"H113": "C128 1.09", "C128": "H113 1.09, H132 1.09, H133 1.09, C127 1.52"}, "bader_charges_e": {"H113": -0.01, "C128": 0.11}, "homo_lumo_gap_eV": {"r²SCAN+rVV10": 8.34, "HSE06-D3(BJ)": 8.75}}]}, "structures": {"about": "Positions in Å of the reacting groups and the atoms that hold them, with the vacuum along +z. The slab is periodic in its plane, so two bonded atoms may be printed a cell apart. The minima and saddles are r²SCAN+rVV10's.", "the path's start": "Sn110 2.65 11.29 15.29; O111 3.72 9.63 15.45; H113 3.17 9.00 15.96; O117 1.49 10.86 16.84; Zn119 1.18 8.78 17.70; C120 0.80 10.75 19.88; C121 0.86 9.26 19.56; H122 0.59 10.95 20.94; H123 1.75 11.26 19.66; H124 0.01 11.26 19.31; H125 -0.08 8.78 19.87; H126 1.63 8.78 20.18; C127 2.29 6.56 15.98; C128 1.30 7.73 16.04; H129 2.18 5.90 16.85; H130 2.15 5.94 15.08; H131 3.34 6.88 15.97; H132 1.38 8.34 15.13; H133 0.28 7.32 15.98", "the saddle": "Sn110 2.69 11.16 15.22; O111 3.61 9.46 15.39; H113 2.76 8.63 15.80; O117 1.56 10.67 16.84; Zn119 2.37 8.87 17.63; C120 2.76 10.55 19.96; C121 2.96 9.11 19.46; H122 3.11 10.68 20.99; H123 3.30 11.27 19.34; H124 1.70 10.84 19.95; H125 2.42 8.41 20.11; H126 4.01 8.83 19.53; C127 2.55 6.31 15.81; C128 1.80 7.62 16.05; H129 3.02 5.94 16.72; H130 1.89 5.53 15.43; H131 3.35 6.45 15.07; H132 1.25 7.93 15.16; H133 0.98 7.44 16.78", "the path's end": "Sn110 2.76 11.21 15.26; O111 3.89 9.63 15.49; H113 1.79 7.75 15.41; O117 1.92 10.55 16.97; Zn119 3.45 8.99 17.20; C120 2.36 8.24 19.77; C121 3.61 8.10 18.90; H122 2.48 7.73 20.73; H123 2.14 9.29 19.99; H124 1.47 7.83 19.29; H125 3.82 7.04 18.70; H126 4.49 8.49 19.42; C127 2.73 5.80 15.53; C128 1.69 6.81 15.97; H129 3.75 6.16 15.70; H130 2.62 4.85 16.07; H131 2.64 5.58 14.46; H132 0.67 6.45 15.79; H133 1.76 7.03 17.04"}, "notes_on_the_results": {"doubts": ["The prepared hydroxide is metastable. "]}, "run_times": ["search for the lowest product with the learned potential PET-MAD and D3(BJ), 5 runs (117 to 133 atoms): 303 to 933 s each on 16 vCPUs (AMD EPYC, Intel Xeon).", "first guesses at the step's saddles with the learned potential PET-MAD and D3(BJ), 5 runs (117 to 133 atoms): 368 to 671 s each on 16 vCPUs (AMD EPYC, Intel Xeon).", "relaxations with a learned potential, and not DFT, 6 runs (115 to 133 atoms): 22 to 66 s each on one shared H100.", "checks of the proposed structures with the learned potential PET-MAD and D3(BJ), 6 runs (117 to 133 atoms): 37 to 416 s each on 8 vCPUs (AMD EPYC, Intel Xeon).", "r²SCAN+rVV10 relaxation in VASP, with the learned potential PET-MAD choosing the steps, 35 runs (112 to 133 atoms): 255 to 7,445 s each on 32 vCPUs (AMD EPYC, Intel Xeon).", "r²SCAN+rVV10 single point in VASP, after a rough start in RPBE, 37 runs (112 to 133 atoms): 184 to 1,019 s each on 32 vCPUs (AMD EPYC, Intel Xeon).", "r²SCAN+rVV10 relaxation of a molecule in VASP, with the learned potential PET-MAD choosing the steps, 7 runs (3 to 15 atoms): 92 to 7,446 s each on 8 vCPUs (AMD EPYC, Intel Xeon).", "r²SCAN+rVV10 single point of a molecule in VASP, after a rough start in RPBE, 5 runs (3 to 15 atoms): 86 to 295 s each on 8 vCPUs (AMD EPYC, Intel Xeon).", "search for the step's paths with the learned potential PET-MAD and D3(BJ) (133 atoms): 6,810 s on 16 vCPUs (Intel Xeon).", "searches for saddles and their ends with a learned potential, and not DFT, 3 runs (133 atoms): 61 to 303 s each on one shared H100.", "turning groups about their bonds, with no energies: 4 s on 4 vCPUs (AMD EPYC).", "r²SCAN+rVV10 search for saddles and their ends in VASP, with the learned potential PET-MAD choosing the steps (133 atoms): 12,934 s on 32 vCPUs (Intel Xeon).", "relaxations with the learned potential PET-MAD and D3(BJ), 2 runs (125 atoms): 84 to 113 s each on 16 vCPUs (AMD EPYC, Intel Xeon).", "rev-vdW-DF2 single point in VASP, after a rough start in RPBE, 6 runs (118 to 133 atoms): 268 to 1,056 s each on 16 vCPUs (AMD EPYC, Intel Xeon).", "RPBE single point in VASP, after a rough start in RPBE, 6 runs (118 to 133 atoms): 223 to 725 s each on 16 vCPUs (AMD EPYC, Intel Xeon).", "HSE06-D3(BJ) single point in VASP, after a rough start in RPBE, 6 runs (118 to 133 atoms): 393 to 739 s each on 32 vCPUs (AMD EPYC, Intel Xeon).", "rev-vdW-DF2 single point of a molecule in VASP, after a rough start in RPBE, 2 runs (8 to 15 atoms): 39 to 184 s each on 8 vCPUs (AMD EPYC, Intel Xeon).", "RPBE single point of a molecule in VASP, after a rough start in RPBE, 2 runs (8 to 15 atoms): 20 to 129 s each on 8 vCPUs (AMD EPYC, Intel Xeon).", "HSE06-D3(BJ) single point of a molecule in VASP, after a rough start in RPBE, 2 runs (8 to 15 atoms): 24 to 168 s each on 8 vCPUs (AMD EPYC, Intel Xeon).", "r²SCAN+rVV10 force constants by finite differences in VASP, 5 runs (118 to 133 atoms): 3,207 to 16,702 s each on 32 vCPUs (AMD EPYC).", "r²SCAN+rVV10 force constants by finite differences in VASP, 2 runs (8 to 15 atoms): 1,238 to 8,311 s each on 8 vCPUs (AMD EPYC, Intel Xeon)."]}